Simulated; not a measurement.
{"formula": "Zr5Mn4Ir", "space_group": "P4/mmm", "property": "optical response and colour of a metal", "method": {"name": "r²SCAN", "program": "dft", "known_error": "In our tests on 21 metals, its reflectance near 633 nm missed the measured one by 4 percentage points in the median, but by 19 to 28 in copper, TiN and AuAl₂, and in an earlier test by 38 in VN."}, "notes": ["The spectrum is that of independent particles, without local fields or spin–orbit coupling. The free electrons' damping isn't calculated, but taken as 0.1 eV. The transitions between bands are smeared by 0.1 eV, and their lifetimes, which would smooth peaks and dips, are left out.", "A reflectance is a flat surface's at normal incidence, and the colour is that of its mirror reflection in daylight. They and ε are means over polarisations. The film is free-standing and has that mean ε, and the sunlight is AM1.5G. The sphere is far smaller than the wavelength, and a value for a range is a mean over photon energy.", "These are the figures of the magnetic order that is given, and can change much with that order. The plasma energy and colour can be far off if the moments are false.", "The lowest plasmon is taken as the first energy at which ε₁ rises through zero with an ε₂ under 2, or under 5 if that zero is sharp. The strongest peak of energy loss can lie far higher. Over 8 eV ε₁ often grazes zero, so the plasmon can be many eV wide, and another zero could have counted. Its energy hasn't been tested against measurement.", "The remaining notes are on the crystal's structure and ground state.", "r²SCAN can give a metal moments that are too large, or that the real one lacks, and can choose the wrong order.", "r²SCAN's large moments on Mn made several metals' volumes over 5% too large in our tests."], "caution": "The crystal's structure or ground state is in some doubt; see the notes after the results.", "values": {"unscreened_plasma_energy_of_free_electrons_eV": 2.45, "least_unscreened_plasma_energy_over_polarisations_eV": 0.91, "polarisation_of_plasmon_and_onset": "across c", "lowest_plasmon_eV": 14.75, "interband_onset_eV": null, "reflectance_percent": {"450 nm": 52, "550 nm": 61, "633 nm": 64, "650 nm": 63}, "permittivity_at_633_nm": {"ε1": -4.9, "ε2": 32}, "interband_ε2": {"0.5 eV": 64, "0.75 eV": 43, "1 eV": 34, "1.25 eV": 31, "1.5 eV": 35, "2 eV": 30, "3 eV": 15, "5 eV": 9.6}, "plasmonic_quality_−ε1/ε2_at_633_nm": 0.16, "colour_CIELAB": {"L*": 82, "a*": -1, "b*": 8, "C*": 8}, "sunlight_absorbed_by_an_opaque_piece_percent": 40, "daylight_through_a_10_nm_film_percent": 19, "width_of_hyperbolic_range_eV": 0.0, "absorption_of_a_small_sphere_in_water_um2_per_um3": {"400 to 700 nm": 14, "700 to 1350 nm": 3.7}, "mean_interband_ε2_from_800_to_2500_nm": 39}, "structure": {"cell": {"a": 3.103, "c": 19.38}, "sites": [["Zr", "1a", 0, 0, 0], ["Zr", "2g", 0, 0, 0.2055], ["Zr", "2g", 0, 0, 0.4073], ["Mn", "2h", 0.5, 0.5, 0.1016], ["Mn", "2h", 0.5, 0.5, 0.306], ["Ir", "1d", 0.5, 0.5, 0.5]], "relaxed_in": "r²SCAN", "starting_structure": "a guess, made by putting other elements into a known structure and scaling its cell"}, "ground_state": {"method": "r²SCAN", "program": "dft", "energy_above_hull_meV_per_atom": 141, "magnetic_order": "antiferromagnetic"}, "notes_on_the_results": {"notes": ["The free electrons' plasma energy is 2.45 eV (2.9 across c and 0.9 along c). The plasmon is given for light polarised across c, where the crystal conducts best. That polarisation's ε₁ first rises through zero at 1.01 eV, but with an ε₂ of 31 that is too damped to count as a plasmon. The lowest zero that is sharp, or has little loss, is the plasmon at 14.75 eV.", "For light polarised across c, the ε₂ of the transitions between bands is already over 1 at 0.3 eV, the lowest energy that is looked at, so no onset is given. A clear window, in which it stays under 1 just above the plasmon, is looked for only where the plasmon lies under 5 eV.", "At 633 nm, depending on the polarisation, it reflects 63% across c and 65% along c, a contrast of 3 points by the unrounded values.", "The absorption of a small sphere of it in water has no strong, clear peak between 0.5 and 5 eV, but rises to 54 μm² per μm³ by 5 eV. The sphere's plasmon needs ε₁ near −3.5 and a small ε₂.", "From 0.3 eV, the lowest energy that is looked at, to 1.00 eV, ε₁ is negative for one polarisation and positive for another, and that is the widest of several such stretches. But to count as hyperbolic it has to be larger in size than ε₂ in both, and no such range is 0.05 eV wide. Within that stretch it comes nearest at 0.39 eV, where ε is −38 + 112i across c and 30 + 89i along c.", "The remaining notes are on the crystal's structure and ground state.", "The crystal's relaxation moved far from the starting structure."]}, "run_times": {"this_property": ["r²SCAN single point with independent-particle optics (10 atoms, 484 k-points, 242-point k-mesh for the optics, 176 bands, k·p interpolation between the k-points, spin-polarised): 85 s on 16 vCPUs (AMD EPYC)."]}}